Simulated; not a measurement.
{"formula": "Sc2GeTe4", "space_group": "C2/m", "property": "point defect", "of": {"defect": "Mn on Ge's site"}, "method": {"name": "HSE06 supercell at one k-point, with the atoms held where r²SCAN+rVV10 left them after a search in PBEsol, and corrected for its size", "program": "VASP 6.6.1, with our DFT code for the band gap and the permittivities, and pydefect 0.10.1 for the correction", "known_error": "Twelve levels of V to Ni in five semiconductors, none an oxide or halide, lay 0.2 eV too near the valence band on average and up to 0.75."}, "notes": ["Charges from +3 to −1 were calculated, in a supercell of 56 atoms whose images lie 11.0 Å apart. There, at one mean-value k-point, away from Γ, VASP relaxed 27 defect structures with PBEsol, and then, with r²SCAN+rVV10, the best at each charge that the defect held. A relaxation stops, often at its first step in the second functional, once it is predicted to gain under 4 meV more in the first or 8 meV in the second, and that gain is counted. One that runs out of steps may have up to 50 meV left. The size correction (after Kumagai and Oba) uses a static permittivity of 24 to 72 by axis.", "Where Mn has a partly filled d or f shell, its levels are less sure, since its structures and spins come from semilocal functionals, and a hybrid too can misplace such a shell.", "Only the nearest neighbours are listed, so longer bonds may be left out.", "The remaining notes are on the crystal's structure and ground state.", "With spin–orbit coupling a gap in r²SCAN+rVV10 is usually too narrow, so it needn't be nearer the real one than the gap without."], "caution": "The crystal's structure or ground state is in some doubt; see the notes after the results.", "values": {"host_band_gap_eV": 0.8, "stable_charges": [0], "transition_levels": []}, "structure": {"cell": {"a": 15.418, "b": 4.139, "c": 7.21, "beta": 116.27}, "sites": [["Sc", "4i", 0.2596, 0, 0.2782], ["Ge", "2a", 0, 0, 0], ["Te", "4i", 0.1211, 0, 0.4554], ["Te", "4i", 0.3653, 0, 0.0242]], "relaxed_in": "r²SCAN+rVV10", "starting_structure": "a calculated one from the Alexandria database"}, "ground_state": {"method": "r²SCAN+rVV10", "program": "our DFT code", "energy_above_hull_meV_per_atom": 52, "magnetic_order": "none"}, "notes_on_the_results": {"notes": ["VASP then ran HSE06 on two of the defect's structures and on the perfect cell, with the atoms held. Those are the states that were stable in r²SCAN or might become so, with any other spin that lay lowest in PBEsol but that neither of the two could hold, and the hybrid hasn't tested any other charge. The valence-band top is the perfect cell's highest level, moved by r²SCAN's step from its k-point to the true top, and the gap of 0.8 eV is HSE06's by our DFT code. These values leave out spin–orbit coupling, which narrows the ground state's gap by 0.12 eV.", "The defect is neutral at every Fermi level, with no level found in the gap. No positive state was found to be stable in the gap. No negative state was found to be stable in the gap.", "Counting from the valence-band top, the study from r²SCAN+rVV10's energies, in the same gap, has no level in the gap.", "At a charge of 0, with five unpaired electrons and 96% of the atoms' spin on one Mn, it has 6 Te at 2.94 Å and 2 Sc at 3.53 Å, where Ge had 6 Te at 2.99 Å and 2 Sc at 3.60 Å.", "In HSE06 some of the charge is in a band at a charge of +3, so that state is left out.", "The remaining notes are on the crystal's structure and ground state.", "In r²SCAN+rVV10, a gap as narrow as this crystal's is often half the real one, or less."]}, "run_times": {"this_property": ["Our DFT code, r²SCAN single point, 2 runs (7 atoms): 8 s (48 k-points) and 14 s (200 k-points) on 4 vCPUs.", "Our DFT code, r²SCAN single point with band energies, 3 runs (7 atoms, 135 k-points): from 15 s (bands at 205 k-points) to 39 s (bands at 52 k-points) on 4 vCPUs, summing to 74 s.", "Our DFT code, HSE06 single point with band energies (7 atoms, 80 k-points, bands at 5 k-points): 1.9 min on 16 vCPUs (AMD EPYC).", "Our DFT code, r²SCAN single point with band energies (7 atoms, 108 k-points, bands at 4 k-points): 11 s on 4 vCPUs (AMD EPYC).", "Our DFT code, r²SCAN DFPT Γ-point phonons, permittivity and Born charges with their ground state (7 atoms, 135 k-points, 525-point k-mesh for the density and further k-points of its own for the field's response): 1.7 min on 16 vCPUs (Intel Xeon).", "pydefect, finite-size charge corrections, 31 runs: 2 to 3 s each on 4 vCPUs (AMD EPYC), summing to 69 s.", "Its runs, timed or not, include those on the perfect crystal, and the semilocal search for the defect's structures."]}}